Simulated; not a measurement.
{"formula": "RbAgNpCl6", "space_group": "P-31c", "property": "relaxed structure and formation energy", "method": {"name": "r²SCAN+rVV10", "program": "dft", "known_error": "On compounds of Pa to Cm in our tests, with or without rVV10, it missed over 50 measured formation enthalpies by 0.07 to 0.08 eV per atom and 147 volumes by 2.2% on average."}, "notes": ["A learned potential took the relaxation's first steps, and DFT finished it. No distortion of lower symmetry was looked for, except any that an order of spins or orbitals brings, so the crystal may be unstable against one.", "The values with spin–orbit coupling rest on a further run, with no atom moved and the spins started along c. All the others leave it out. With Pa to Cm we haven't tested the coupling's effect on the formation energy against measurement, and it can differ much between functionals and between programs.", "The hull is built from a list of measured and predicted phases of these elements, in the same method. Most of those were relaxed by a learned potential and then loosely by DFT, which in a few left the potential's cell as it was.", "In our tests the cohesive energies of 22 transition metals missed by 0.4 eV per atom on average, and a compound carries its elements' errors in proportion.", "In our tests the cohesive energies of Th to Cm missed by up to 1 eV per atom.", "The formation energy is relative to bcc Rb, fcc Ag, α-Np and Cl₂ molecules.", "Our list of phases has no other structure of this formula, so none was compared.", "A partly filled 5f shell has several states in r²SCAN, and a calculation can end in one that is up to 0.1 eV per atom above the lowest, with another gap and another ranking of the magnetic orders.", "The moments on neptunium are the spins alone, without the orbital moment, which opposes the spin and is usually as large or larger. The real moments on neptunium, and their order, may be quite different, or they may vanish.", "Neptunium has no stable isotope, so this crystal is radioactive.", "r²SCAN+rVV10 can choose the wrong magnetic order, or give one to a crystal that really has none."], "caution": "Some of these results are doubtful; see the notes after them.", "structure": {"cell": {"a": 6.792, "c": 14.679}, "sites": [["Rb", "2b", 0, 0, 0], ["Ag", "2c", "1/3", "2/3", 0.25], ["Np", "2d", "2/3", "1/3", 0.25], ["Cl", "12i", 0.0137, 0.3639, 0.6451]], "relaxed_in": "r²SCAN+rVV10", "before_relaxation": {"source": "a calculated one from the Alexandria database", "space_group": "P-31c", "cell": {"a": 7.004, "c": 14.739}, "sites": [["Rb", "2b", 0, 0, 0], ["Ag", "2c", "1/3", "2/3", 0.25], ["Np", "2d", "2/3", "1/3", 0.25], ["Cl", "12i", 0.0189, 0.3741, 0.6456]]}}, "values": {"formation_energy_eV_per_atom": -1.9, "energy_above_hull_meV_per_atom": 30, "cohesive_energy_eV_per_atom": 3.76, "band_gap_eV": 1.45, "gap_is_direct": true, "least_direct_gap_eV": 1.45, "density_g_per_cm3": 3.64, "volume_Å3_per_atom": 32.58, "magnetic_order": "ferromagnetic", "kind_of_order_is_decided_in_this_method": false, "net_moment_μB_per_formula_unit": 3.0, "formation_energy_with_spin_orbit_eV_per_atom": -1.896, "band_gap_with_spin_orbit_eV": 1.39, "dimensions_of_bonding": 3, "is_polar": false, "nearest_neighbours_Å": {"Np–Cl": 2.62, "Ag–Cl": 2.74, "Rb–Cl": 3.23}, "neighbours": {"Rb": "6 Cl at 3.23 Å [RbCl₆ octahedron, angles 81 to 99°]", "Ag": "6 Cl at 2.74 Å [AgCl₆ octahedron, angles 83 to 94°]", "Np": "6 Cl at 2.62 Å [NpCl₆ octahedron, angles 88 to 94°]", "Cl": "1 Np at 2.62 Å, 1 Ag at 2.74 Å and 1 Rb at 3.23 Å"}, "shortest_distances_of_other_pairs_Å": {"Ag–Np": 3.92}, "lowest_mixture_of_other_formulas": [{"formula": "Ag2NpCl6", "space_group": "Pnnm", "share_of_atoms": 0.5, "formation_energy_eV_per_atom": -1.523, "structure_is_from": "OQMD"}, {"formula": "Rb2NpCl6", "space_group": "P6_3mc", "share_of_atoms": 0.5, "formation_energy_eV_per_atom": -2.336, "structure_is_by_analogy": true}], "energy_above_that_mixture_meV_per_atom": 30}, "notes_on_the_results": {"notes": ["The lowest orders that were compared lie within 1 meV per magnetic atom of each other, so in this method the crystal would order only below about 10 K, if at all, unless other pairs of spins couple more strongly.", "Through its 6 Cl, Ag shares edges with 3 Np. Through its 6 Cl, Np shares edges with 3 Ag. That count leaves out Rb.", "The magnetic order is undecided, since the lowest states are too close to rank with confidence.", "The gap depends on the order: in r²SCAN+rVV10 and on the same k-points, another state, with opposed spins and no net moment, has a gap that is 0.05 eV wider.", "The band gap is direct, at Γ. Both edges of the gap belong to the majority spin. r²SCAN puts the filled 5f levels of neptunium too high and the empty ones too low, so the real gap may be much wider than r²SCAN's, as it was by 1.5 to 2 eV in our tests of three dioxides."]}, "run_times": {"relaxation_and_ground_state": ["The learned potential PET-OMat, first guess at the structure, which DFT may not use (18 atoms): 8 s on 4 vCPUs (Intel Xeon).", "r²SCAN+rVV10 single point, 8 runs (spin-polarised): from 18 s (36 atoms, 9 k-points, light settings) to 55 s (36 atoms, 16 k-points, light settings) on 16 vCPUs, summing to 5.0 min.", "r²SCAN+rVV10 single point, 4 runs (18 atoms, light settings): from 25 s (12 k-points) to 45 s (18 k-points, spin-polarised) on 4 vCPUs (Intel Xeon), summing to 2.5 min.", "r²SCAN+rVV10 relaxation (18 atoms, 32 k-points, spin-polarised, 8 steps): 93 s on 16 vCPUs (AMD EPYC).", "r²SCAN+rVV10 single point with band energies, 3 runs (18 atoms, spin-polarised): from 41 s (12 k-points, bands at 12 k-points) to 87 s (75 k-points, bands at 3 k-points) on 16 vCPUs (Intel Xeon), summing to 3.3 min.", "r²SCAN+rVV10+SOC single point with band energies (18 atoms, 12 k-points, bands at 12 k-points): 78 s on 16 vCPUs (AMD EPYC).", "Together these used 3.2 vCPU-hours."]}}